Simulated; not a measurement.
{"formula": "MnPd4Sn", "space_group": "C2/m", "property": "altermagnetism and spin splitting", "method": {"name": "r²SCAN", "program": "dft", "known_error": "Its classing of a given order agreed with a second analysis for all 137 antiferromagnets in our tests, so it is as sure as the calculated order and structure."}, "notes": ["The values leave out spin–orbit coupling.", "The remaining notes are on the crystal's structure and ground state.", "r²SCAN can give a metal moments that are too large, or that the real one lacks, and can choose the wrong order."], "caution": "The crystal's structure or ground state is in some doubt; see the notes after the results.", "structure": {"cell": {"a": 4.704, "b": 8.752, "c": 4.705, "beta": 102.97}, "sites": [["Mn", "2a", 0, 0, 0], ["Pd", "4g", 0, 0.3377, 0], ["Pd", "4h", 0, 0.1607, 0.5], ["Sn", "2d", 0, 0.5, 0.5]], "relaxed_in": "r²SCAN", "starting_structure": "a calculated one from the Alexandria database"}, "values": {"is_altermagnet": false, "largest_spin_moment_within_a_sphere_μB": 4.17}, "ground_state": {"method": "r²SCAN", "program": "dft", "energy_above_hull_meV_per_atom": 50, "magnetic_order": "antiferromagnetic"}, "notes_on_the_results": {"notes": ["In the calculated order, spins are opposed in all of the Mn–Mn pairs at 4.70 Å and in half at 4.97 Å. The real crystal's pattern can be another.", "It isn't an altermagnet, since a translation takes one spin's atoms to the other's, which makes the two spins' bands the same at every k-point. None of the orders that were searched is one.", "The remaining notes are on the crystal's structure and ground state.", "In its magnetic order, a distortion strains the crystal by up to 0.5%, which is averaged out in the structure that is given."]}}